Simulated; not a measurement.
{"formula": "TiPd3", "space_group": "P6_3/mmc", "property": "relaxed structure and ground state", "method": {"name": "HSEsol", "program": "dft", "in_general": "The crystal is relaxed with density functional theory in a plane-wave PAW code, using HSEsol, a hybrid of PBEsol with a quarter of exact exchange at short range, with spin. DFT starts from a learned potential's guess (PET-MAD or PET-OMat) where that lies near the starting structure, and from the starting structure too where the guess goes far. A few collinear magnetic orders are tried wherever a moment survives, and the relaxation keeps the starting symmetry unless such an order lowers it. All this is at 0 K, for perfectly ordered crystals, without zero-point energy, spin–orbit coupling, a Hubbard U or long-range dispersion forces. Here r²SCAN relaxes each crystal first and searches its magnetic orders. HSEsol then relaxes it again on a coarser k-mesh, and its energy is corrected to the usual mesh by the change that r²SCAN shows between the two. In HSE06, where we tested it, that leaves an error of about 2 meV per atom in an insulator, and up to 20 in a metal. Where both functionals give a crystal no moments and a gap of over 0.15 eV, and r²SCAN shows that the coarser mesh displaces its structure, that is corrected in the same way.", "caveats": ["HSEsol keeps HSE06's screening length, which HSE06's authors chose partly by its agreement with 13 solids' measured band gaps."]}, "notes": ["HSEsol began from r²SCAN's result, and ran on a coarser k-mesh. Its energy is corrected to the usual mesh by the change that r²SCAN shows between the two, which in a metal leaves it uncertain by 5 to 20 meV per atom."], "structure": {"cell": {"a": 5.445, "c": 8.888}, "sites": [["Ti", "2a", 0, 0, 0], ["Ti", "2c", "1/3", "2/3", 0.25], ["Pd", "6g", 0.5, 0, 0], ["Pd", "6h", 0.8336, 0.6672, 0.25]], "relaxed_in": "HSEsol", "starting_structure": "a calculated one from the Materials Project", "before_relaxation": {"space_group": "P6_3/mmc", "cell": {"a": 5.514, "c": 8.99}, "sites": [["Ti", "2a", 0, 0, 0], ["Ti", "2c", "1/3", "2/3", 0.25], ["Pd", "6g", 0.5, 0, 0], ["Pd", "6h", 0.8335, 0.667, 0.25]]}}, "values": {"volume_Å3_per_atom": 14.26, "density_g_per_cm3": 10.68, "formation_energy_eV_per_atom": -0.765, "band_gap_eV": 0.0, "magnetic_order": "none"}, "notes_on_the_results": {"notes": ["Relaxed TiPd₃: space group P6_3/mmc, 16 atoms in the primitive cell, 14.26 Å³ per atom, 10.68 g/cm³", "Neighbours: Ti1 has 12 Pd at 2.72 Å [cuboctahedron]. Ti2 has 12 Pd at 2.72 Å [anticuboctahedron]. Pd1 has 4 Ti at 2.72 Å and 8 Pd at 2.72 Å [cuboctahedron]. Pd2 has 8 Pd (6 at 2.72 and 2 at 2.73 Å) and 4 Ti at 2.72 Å [anticuboctahedron]. The shortest Ti–Ti distance is 3.85 Å.", "Formation energy: −0.765 eV per atom, from ω-Ti (space group P6/mmm, ferrimagnetic in the lowest state that our search found in HSEsol, unlike the real metal; HSEsol puts this form 27 meV per atom lower than hcp Ti) and fcc Pd (space group Fm-3m, ferromagnetic in the lowest state that our search found in HSEsol, unlike the real metal).", "Magnetism: no moments. No lower state with moments came from a search in r²SCAN, or from a start with high spins in HSEsol.", "r²SCAN had relaxed the crystal to 14.76 Å³ per atom.", "Band gap (HSEsol): none, so it is a metal."]}, "run_times": {"this_calculation": ["r²SCAN single point, 7 runs (16 atoms): from 6 s (75 k-points) to 30 s (486 k-points) on 4 vCPUs (AMD EPYC), summing to 2.2 min.", "r²SCAN relaxation (16 atoms, 245 k-points, 5 steps): 10 s on 16 vCPUs (AMD EPYC).", "HSEsol single point (16 atoms, 75 k-points): 77 s on 16 vCPUs (AMD EPYC).", "HSEsol single point, 2 runs (16 atoms, 75 k-points, spin-polarised): 2.7 to 2.8 min each on 32 vCPUs.", "HSEsol relaxation (16 atoms, 75 k-points, 5 steps): 8.2 min on 16 vCPUs (Intel Xeon).", "Together these used 5.7 vCPU-hours."]}}